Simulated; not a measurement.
{"formula": "Ti2Ag5", "space_group": "I4/mmm", "property": "relaxed structure and formation energy", "method": {"name": "r²SCAN", "program": "dft", "known_error": "On alloys and other crystals with few anions or none in our tests, it missed measured formation enthalpies by 0.05 eV per atom and volumes by 1.5% on average. Its competing phases and elements may have used any of our builds. Put on one zero, their energies agreed within 0.13 meV per atom in nine of ten, but about one magnetic run in fifty ended in another state."}, "notes": ["A learned potential took the relaxation's first steps, and DFT finished it. No distortion of lower symmetry was looked for, except any that an order of spins or orbitals brings, so the crystal may be unstable against one.", "The hull is built from a list of measured and predicted phases of these elements, in the same method. Most of those were relaxed by a learned potential and then loosely by DFT, which in a few left the potential's cell as it was.", "In our tests the cohesive energies of 22 transition metals missed by 0.4 eV per atom on average, and a compound carries its elements' errors in proportion.", "The states at the Fermi level are averaged over about 0.1 eV.", "A label such as Ag1 counts that element's sites, in the structure's order.", "The formation energy is relative to ω-Ti (lower in r²SCAN than its usual form) and fcc Ag.", "Our list of phases has no other structure of this formula, so none was compared."], "structure": {"cell": {"a": 2.915, "c": 28.309}, "sites": [["Ti", "4e", 0, 0, 0.2832], ["Ag", "2a", 0, 0, 0], ["Ag", "4e", 0, 0, 0.1437], ["Ag", "4e", 0, 0, 0.4285]], "relaxed_in": "r²SCAN", "before_relaxation": {"source": "a calculated one from the Alexandria database", "space_group": "I4/mmm", "cell": {"a": 2.919, "c": 29.013}, "sites": [["Ti", "4e", 0, 0, 0.2822], ["Ag", "2a", 0, 0, 0], ["Ag", "4e", 0, 0, 0.1451], ["Ag", "4e", 0, 0, 0.4278]]}}, "values": {"formation_energy_eV_per_atom": -0.027, "energy_above_hull_meV_per_atom": 4, "cohesive_energy_eV_per_atom": 3.41, "band_gap_eV": 0.0, "states_at_fermi_level_per_eV_per_atom": 0.31, "unenhanced_sommerfeld_coefficient_mJ_per_K2_per_mol_of_atoms": 0.72, "density_g_per_cm3": 8.77, "volume_Å3_per_atom": 17.19, "magnetic_order": "none", "dimensions_of_bonding": 3, "is_polar": false, "nearest_neighbours_Å": {"Ti–Ti": 2.79, "Ag–Ag": 2.89}, "neighbours": {"Ti": "8 Ti (4 at 2.79 and 4 at 2.92 Å) and 4 Ag at 2.92 Å [cuboctahedron]", "Ag1": "12 Ag (8 at 2.89 and 4 at 2.92 Å) [cuboctahedron]", "Ag2": "8 Ag (4 at 2.90 and 4 at 2.92 Å) and 4 Ti at 2.92 Å [cuboctahedron]", "Ag3": "12 Ag (4 at 2.89, 4 at 2.90 and 4 at 2.92 Å) [cuboctahedron]"}, "lowest_mixture_of_other_formulas": [{"formula": "TiAg", "space_group": "P4/nmm", "share_of_atoms": 0.571, "formation_energy_eV_per_atom": -0.054, "structure_is_from": "the Materials Project"}, {"formula": "Ag", "share_of_atoms": 0.429}], "energy_above_that_mixture_meV_per_atom": 4}, "notes_on_the_results": {"notes": ["The relaxed crystal is itself among the listed phases, one from Alexandria.", "No lower state came from starting with parallel or opposed spins."]}, "run_times": {"relaxation_and_ground_state": ["The learned potential PET-MAD, first guess at the structure, which DFT may not use (7 atoms): 20 s on 4 vCPUs (AMD EPYC).", "r²SCAN single point, 9 runs: from 6 s (7 atoms, 288 k-points, light settings) to 21 s (14 atoms, 144 k-points, spin-polarised, light settings) on 4 vCPUs (Intel Xeon), summing to 94 s.", "r²SCAN single point, 2 runs (14 atoms, spin-polarised, light settings): 8 s (144 k-points) and 10 s (196 k-points) on 16 vCPUs.", "r²SCAN relaxation (7 atoms, 324 k-points, 5 steps): 9 s on 4 vCPUs (AMD EPYC).", "r²SCAN single point with band energies (7 atoms, 400 k-points, bands at 198 k-points): 9 s on 16 vCPUs (AMD EPYC).", "Together these used 15 vCPU-minutes."]}}